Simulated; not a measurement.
{"formula": "ZrMnGe", "space_group": "P4/nmm", "property": "electric field gradients and quadrupole couplings", "method": {"name": "r²SCAN", "program": "dft", "known_error": "In our tests on 74 crystals, none a known magnet or with a U, 83 quadrupole couplings lay typically 10% from the measured ones, but small ones can be far off, and in four salts with nearly degenerate d orbitals Fe's Mössbauer splittings were mostly 1.6 to 3 times too large."}, "notes": ["The gradients are for atoms at rest. Vzz is the tensor's principal value of largest size. A coupling is the size of eQVzz/h, for the isotope's tabulated quadrupole moment Q (Stone, IAEA, INDC(NDS)-0833, 2021).", "The gradients are those of the magnetic state, whose order, uneven filling of the orbitals or slight distortion can give a site a gradient or an asymmetry that the structure's symmetry forbids. Where it makes a site's atoms differ, the largest is given. An NQR line leaves out the hyperfine field of that order, which would split it.", "The remaining notes are on the crystal's structure and ground state.", "r²SCAN can give a metal moments that are too large, or that the real one lacks, and can choose the wrong order.", "r²SCAN's large moments on Mn made several metals' volumes over 5% too large in our tests."], "caution": "Some of these results are doubtful; see the notes after them.", "structure": {"origin_choice": 2, "cell": {"a": 3.862, "c": 7.022}, "sites": [["Zr", "2c", 0.25, 0.25, 0.3475], ["Mn", "2a", 0.75, 0.25, 0], ["Ge", "2c", 0.25, 0.25, 0.7472]], "relaxed_in": "r²SCAN", "starting_structure": "a calculated one from the Open Quantum Materials Database"}, "values": {"sites": {"Zr": {"Vzz_1e21_V_per_m2": -3.18, "asymmetry": 0.0, "isotope": "91Zr", "quadrupole_coupling_size_MHz": 13.5, "highest_NQR_line_MHz": 4.06}, "Mn": {"Vzz_1e21_V_per_m2": -0.46, "asymmetry": 0.0, "Vzz_axis": "along c", "isotope": "55Mn", "quadrupole_coupling_size_MHz": 3.66, "highest_NQR_line_MHz": 1.1}, "Ge": {"Vzz_1e21_V_per_m2": 1.61, "asymmetry": 0.0, "isotope": "73Ge", "quadrupole_coupling_size_MHz": 7.63, "highest_NQR_line_MHz": 1.27}}}, "ground_state": {"method": "r²SCAN", "program": "dft", "energy_above_hull_meV_per_atom": 43, "magnetic_order": "ferromagnetic"}, "notes_on_the_results": {"notes": ["By Löwdin's projections, Mn's d orbitals hold 5.64 electrons, and dxy + dx²−y² − (dxz + dyz)/2 − dz² is +0.02, with z along the axis of Vzz. These counts move charge from anions to cations, so they compare only between sites with like neighbours, and to about 0.03 electron. A positive imbalance makes Vzz more positive, but uneven p orbitals, which aren't counted, often outweigh it.", "At Zr and Ge, a coarser mesh of k-points may change the gradient by up to a quarter, or by 0.04 × 10²¹ V/m² where it is small.", "The remaining notes are on the crystal's structure and ground state.", "The crystal lies 43 meV per atom above another structure of this formula, one built by analogy with a form of HfMnGe, in space group P-62m.", "Another structure of this formula, one from the Materials Project in space group Pnma, lies 38 meV per atom below the crystal."]}, "run_times": {"this_property": ["r²SCAN single point with electric field gradients, 2 runs (6 atoms, spin-polarised): 21 s (1,728 k-points) and 42 s (3,600 k-points) on 16 vCPUs (AMD EPYC).", "r²SCAN single point (6 atoms, 1,024 k-points, spin-polarised): 66 s on 4 vCPUs (AMD EPYC).", "Together these used 21 vCPU-minutes."]}}